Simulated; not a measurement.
{"what": "the Si 2p and O 1s XPS lines at a defect", "defect": "interstitial H", "place": "3.9 Å into the Si₀.₇₅Ge₀.₂₅ from interface 2, strained Si₀.₇₅Ge₀.₂₅(001) under SiO₂", "stack": "SiO₂ on strained Si₀.₇₅Ge₀.₂₅(001)", "series": ["XPS lines: interstitial H in a stack of SiO₂ on strained Si₀.₇₅Ge₀.₂₅(001), by its depth at interface 2, strained Si₀.₇₅Ge₀.₂₅(001) under SiO₂"], "model": "The clean cell has 208 atoms and is 10.9 × 10.9 Å in the plane. It repeats 18 Å of Si₀.₇₅Ge₀.₂₅ and 12 Å of amorphous SiO₂, with no vacuum. In the plane the Si₀.₇₅Ge₀.₂₅ has r²SCAN's lattice constant of Si (a = 5.444 Å). The alloy is ordered, but its atoms that bond to the film's anions are all Si, and so are those that bear H. Its band edges are those of a 16-atom cell of another order, which in r²SCAN lay within 0.06 eV (about 10% of the gap) of the mean of six random 64-atom ones. The film is one small, fully bonded network of about 2.2 g/cm³, which stands in for the glass. The channel's atoms with one, two and three bonds to O number 2, 5 and 2 at interface 1, and 2, 5 and 0 at interface 2. The cell has the bonds of a model of SiO₂ on Si(001). That is one of 48 networks that were annealed by switching bonds under a model of springs, with six H atoms on chosen sorts of site. The learned potential PET-MAD relaxed the lowest, and r²SCAN chose among eight for a low energy, a clean gap, a small field in the channel and a usual density. The cell was aged until 47 anneals and pushes with PET-MAD proposed nothing that r²SCAN put 0.01 eV lower. r²SCAN then relaxed its atoms and its period. A real interface has many local structures, and this is only one. The disorder of so small a cell leaves a built-in field of about 0.5 V/nm in the film, in HSE06, which shifts its levels with depth. The alloy's order has two planes of pure Si and two of half Ge in turn, which a trend with depth will follow. The three planes beside interface 2 have no Ge.", "method": "XPS binding energies by ΔSCF in VASP 6.6.1, with plane waves to 420 eV and PAW potentials, in the screened hybrid HSE06, the meta-GGA r²SCAN and the GGA PBEsol, each self-consistent. A binding energy is the total energy with one core electron taken from one atom, less the ground state's, with the atoms held. The valence electrons relax about the hole. The hole is spherical and has no spin, and the other core electrons are frozen, so there are no multiplets, spin–orbit splittings, satellites or widths. The structures were relaxed beforehand in our DFT code's HSE06. The runs have the one k-point (¼, ¼, ¼). The electron leaves the cell, and the hole's periodic images are removed by this study's own solution of Komsa and Pasquarello's model, with the layers' calculated optical permittivities. That leaves a lone hole at its nearest interface, with the thick layer on each side going on for ever, and with any layer of under 8.5 Å between them as it is. No layer has free carriers. The defect has the lowest form that a search found near its site, from starts that were built by rule or proposed by learned potentials. It's named as it was built, and its bonds show what it became. Only a few of the added and near atoms have a hole. Most near ones were picked for a bond to an added atom or for the largest change of their potential in our DFT code, so they aren't typical. Each charge has the spin that a search for lower electronic states found in our DFT code, and keeps it with the hole. Of the charges that stayed at the defect, those given are up to three that HSE06 has lowest as the Fermi level crosses the gap of Si₀.₇₅Ge₀.₂₅, with the one at its top, and the neutral one of a bare O vacancy. None under −4 was tried, and those over +4 only for some impurities and added protons. The defect's own images are removed by that model too, with static permittivities, and its cell is lined up with the clean stack at the far atoms. The PAW files are Ge_d_GW, H, O and Si_GW. VASP's warning from BRMIX comes once, as a charged cell's run starts from neutral atoms' densities, and is harmless there. Where mixing didn't settle, a run went on by direct minimisation, and any error from FEXCP is that first try's.", "known_errors": "Against measurements, this study's HSE06 values (r²SCAN's at metals) were off on average by 0.32 eV (28.4%) in 55 shifts of atoms at interfaces or defects (with the right sign in 50 of the 51 of 0.3 eV or more), 0.33 eV (12.1%) in 16 shifts between layers (with the right sign in 16 of the 16 of 0.3 eV or more) and 0.42 eV (42% of a typical shift of 1 eV) in 38 lines counted from another element's or from a metal's Fermi level. Our marks are 25% with nine right signs in ten for each of the first two groups, and 0.5 eV for the third. By those, the first misses. Without GeO₂'s values, whose miss led us to change Ge's PAW file, the first group was 0.29 eV (26.6%) off, and the first misses. 49 more measured values have no calculated one. A measured peak's assignment to a bonding is itself often inferred, and some were measured on another shell, as Ga's and Ge's 3d. Of the shifts in the first two groups, Si's 36 were 0.20 eV (10.8%) off; O's 12 were 0.50 eV (32.1%) off. As a test of the frozen core, HSE06's shifts between gas molecules were set against all-electron ΔSCF in PySCF: Si 2p was, on average over 5 shifts, 0.26 eV (12%) too large; O 1s was, on average over 15 shifts, 0.02 eV (1%) off. In r²SCAN, a cell of twice the area moved six shifts in three clean stacks by up to 0.04 eV (4% of a shift of 1 eV), and a 4 × 4 mesh of k-points by up to 0.01. A shift between two layers includes this model's interface dipole. Its error can only be judged from the band offsets, which have the functional's own error too. Over this study's defects the size checks average 0.02, 0.03 and 0.07 eV at charges 0, ±1 and ±2 (about 9, 3 and 6% of the initial-state changes), though far-reaching forms have none. At ±3 and ±4, where few have one, the correction for the defect's images averages 0.4 eV (25%). No higher charge has one, so those are the least sure. ", "notes": ["No value is given where it wasn't run, as r²SCAN's hole had drawn electrons into an empty level. That is so in HSE06 for Si20 in charge +1 and Si28 in charge +1.", "No value is given where the hole pulls an empty level under the filled ones, and draws electrons into it, which sudden photoemission need not do. That is so in r²SCAN and PBEsol for Si20 in charge +1 and Si28 in charge +1."], "conventions": "A shift is positive where the binding energy is higher, and counts from a layer's mean line in the clean stack: Si 2p from that of the Si₀.₇₅Ge₀.₂₅ and O 1s from that of the amorphous SiO₂. A mean line is that of the layer's regular inner atoms, with their mean initial state and the mean screening of up to three of them. A shift's initial-state part is that of the core's Kohn–Sham level in the ground state, and its final-state part is the rest, which comes from how the hole is screened. Each binding energy is calculated as a difference from the same line in a gas, and put on an absolute scale by the measured Si 2p at 107.3 eV in SiH₄ (as given in Ozaki, arXiv:1607.05544, 2016) and O 1s at 539.9 eV in H₂O (as given in Huang, J. Chem. Theory Comput., 20, 7990, 2024). A shift uses no measured value. The valence edge of Si₀.₇₅Ge₀.₂₅ is its bulk's, at the layer's middle in the clean stack, in each functional's own bands, and a crystal's includes spin–orbit coupling. Its distance from this cell's last filled level is our DFT code's, with r²SCAN's for PBEsol. A measurement from the Fermi level is higher by that level's height over the edge. An IAO charge is an atom's charge in our DFT code's intrinsic atomic orbitals, in HSE06, without the hole. Atoms keep their numbers in the clean stack. A depth counts from the plane that divides two layers, which an interface's own atoms can lie on either side of. Both interfaces are strained Si₀.₇₅Ge₀.₂₅(001) under SiO₂. Added atoms follow the last. A change is an atom's binding energy with the defect, less its own in the clean stack. Places in Å count from the defect's centre, with z across the layers. A size check is what a cell of twice the area, relaxed again, would add to a line's initial-state part, going by the potential at that atom in our DFT code's HSE06. The values don't include it.", "mean_lines_of_the_clean_stack": [{"line": "Si 2p", "layer": "Si₀.₇₅Ge₀.₂₅", "inner_atoms": 56, "of_which_a_hole_counts_in_the_mean": 1, "shift_eV": "the zero", "Si 2p binding energy from the valence edge of Si₀.₇₅Ge₀.₂₅, eV": {"HSE06": 99.41, "r²SCAN": 99.53, "PBEsol": 99.84}, "standard_deviation_of_their_initial_state_shifts_in_PBEsol_eV": 0.09, "slope_of_the_layer's_initial_state_shifts_along_z_in_PBEsol_eV_per_nm": -0.04, "part of the line that is screening by the other layers, in the continuum model, eV": 0.02}, {"line": "Si 2p", "layer": "amorphous SiO₂", "inner_atoms": 17, "of_which_a_hole_counts_in_the_mean": 3, "shift_eV": {"HSE06": 4.19, "r²SCAN": 4.3, "PBEsol": 3.9}, "Si 2p binding energy from the valence edge of Si₀.₇₅Ge₀.₂₅, eV": {"HSE06": 103.6, "r²SCAN": 103.83, "PBEsol": 103.75}, "standard_deviation_of_their_initial_state_shifts_in_PBEsol_eV": 0.22, "slope_of_the_layer's_initial_state_shifts_along_z_in_PBEsol_eV_per_nm": 0.67, "part of the line that is screening by the other layers, in the continuum model, eV": -0.24}, {"line": "O 1s", "layer": "amorphous SiO₂", "inner_atoms": 28, "of_which_a_hole_counts_in_the_mean": 3, "shift_eV": "the zero", "O 1s binding energy from the valence edge of Si₀.₇₅Ge₀.₂₅, eV": {"HSE06": 532.59, "r²SCAN": 532.88, "PBEsol": 533.03}, "standard_deviation_of_their_initial_state_shifts_in_PBEsol_eV": 0.15, "slope_of_the_layer's_initial_state_shifts_along_z_in_PBEsol_eV_per_nm": 0.67, "part of the line that is screening by the other layers, in the continuum model, eV": -0.24}], "the_same_atoms_in_the_clean_stack": [{"atom": "Si20", "place": "3.3 Å into the Si₀.₇₅Ge₀.₂₅ from interface 2", "bonds_angstrom": {"Si28": 2.378, "Si15": 2.378, "Ge31": 2.392, "Si12": 2.398}, "iao_charge": 0.02, "Si 2p shift, eV": {"HSE06": 0.2, "r²SCAN": 0.19, "PBEsol": 0.18}, "parts_of_PBEsol's_shift_eV": {"initial_state": 0.17, "final_state": 0.01}}, {"atom": "Si28", "place": "4.7 Å into the Si₀.₇₅Ge₀.₂₅ from interface 2", "bonds_angstrom": {"Si19": 2.359, "Si36": 2.367, "Si20": 2.378, "Ge35": 2.397}, "iao_charge": 0.03, "Si 2p shift, eV": {"HSE06": 0.12, "r²SCAN": 0.12, "PBEsol": 0.11}, "parts_of_PBEsol's_shift_eV": {"initial_state": 0.1, "final_state": 0.01}}, {"atom": "O205", "place": "0.2 Å into the Si₀.₇₅Ge₀.₂₅ from interface 2", "bonds_angstrom": {"Si3": 1.651, "Si4": 1.653}, "bond_angles_degrees": [148], "iao_charge": -0.88, "O 1s shift, eV": {"HSE06": -1.21, "r²SCAN": -1.21, "PBEsol": -1.2}, "parts_of_PBEsol's_shift_eV": {"initial_state": 0.22, "final_state": -1.42}}], "with_the_defect": [{"charge": "+1", "net_spin_moment_mu_B": 0, "Fermi levels at which our DFT code's HSE06 has it lowest of the charges that stayed at the defect, in eV over the valence edge of Si₀.₇₅Ge₀.₂₅ where that layer comes nearest, in a gap of 0.91 eV": [0.0, 0.48], "place": "3.8 Å into the Si₀.₇₅Ge₀.₂₅ from interface 2", "new_bonds_angstrom": {"Si20–H209": 1.59, "Si28–H209": 1.62}, "broken_bonds_angstrom": {"Si20–Si28": 3.2}, "atoms_with_a_hole": [{"atom": "Si20", "which": "bonded to the added H", "place": "3.0 Å into the Si₀.₇₅Ge₀.₂₅ from interface 2", "bonds_angstrom": {"H209": 1.591, "Si15": 2.364, "Ge31": 2.38, "Si12": 2.382}, "iao_charge": 0.24, "size_check_eV": -0.02}, {"atom": "Si28", "which": "bonded to the added H", "place": "4.9 Å into the Si₀.₇₅Ge₀.₂₅ from interface 2", "bonds_angstrom": {"H209": 1.624, "Si19": 2.336, "Si36": 2.338, "Ge35": 2.368}, "iao_charge": 0.25, "size_check_eV": -0.03}, {"atom": "O205", "which": "3.8 Å from the defect's centre", "place": "0.2 Å into the Si₀.₇₅Ge₀.₂₅ from interface 2", "bonds_angstrom": {"Si3": 1.647, "Si4": 1.649}, "bond_angles_degrees": [150], "iao_charge": -0.88, "O 1s shift, eV": {"HSE06": -0.78, "r²SCAN": -0.8, "PBEsol": -0.85}, "parts_of_PBEsol's_shift_eV": {"initial_state": 0.6, "final_state": -1.45}, "change_eV": {"HSE06": 0.43, "r²SCAN": 0.4, "PBEsol": 0.35}, "parts_of_PBEsol's_change_eV": {"initial_state": 0.39, "final_state": -0.04}, "size_check_eV": -0.02}], "near_atoms_angstrom": {"H209": [0.0, 0.0, 0.0], "Si20": [0.93, -1.02, -0.8], "Si28": [-0.86, 0.84, 1.09], "Si19": [-2.09, 2.05, -0.49], "Si15": [2.15, 0.65, -1.95], "Si12": [-0.7, -2.23, -2.05], "Ge31": [2.07, -2.15, 0.95], "Si36": [0.69, 2.01, 2.39], "Ge35": [-2.03, -0.77, 2.38], "Si4": [0.44, 1.75, -3.2], "Si3": [-1.83, -0.48, -3.24], "O205": [-0.67, 0.61, -3.65], "Si10": [-0.66, 3.36, -1.85], "Si11": [-3.39, 0.62, -1.85], "Si23": [3.36, 1.97, -0.42], "Ge29": [2.02, 3.35, 0.95], "Si17": [-1.99, -3.51, -0.5]}, "PBEsol's initial-state changes of the near atoms' lines, with no hole, eV": {"Si20 2p": 0.91, "Si28 2p": 0.9, "Si19 2p": 0.37, "Si15 2p": 0.4, "Si12 2p": 0.41, "Ge31 2p": 0.36, "Si36 2p": 0.34, "Ge35 2p": 0.38, "Si4 2p": 0.38, "Si3 2p": 0.37, "O205 1s": 0.39, "Si10 2p": 0.34, "Si11 2p": 0.34, "Si23 2p": 0.34, "Ge29 2p": 0.31, "Si17 2p": 0.31}}, {"charge": "−1", "net_spin_moment_mu_B": 0, "Fermi levels at which our DFT code's HSE06 has it lowest of the charges that stayed at the defect, in eV over the valence edge of Si₀.₇₅Ge₀.₂₅ where that layer comes nearest, in a gap of 0.91 eV": [0.48, 0.91], "place": "3.4 Å into the Si₀.₇₅Ge₀.₂₅ from interface 2", "new_bonds_angstrom": {"Si28–H209": 1.61}, "atoms_with_a_hole": [{"atom": "Si20", "which": "2.6 Å from the defect's centre", "place": "3.2 Å into the Si₀.₇₅Ge₀.₂₅ from interface 2", "bonds_angstrom": {"Si28": 2.359, "Si15": 2.373, "Ge31": 2.378, "Si12": 2.385}, "iao_charge": 0.01, "Si 2p shift, eV": {"HSE06": -0.39, "r²SCAN": -0.37, "PBEsol": -0.3}, "parts_of_PBEsol's_shift_eV": {"initial_state": -0.28, "final_state": -0.02}, "change_eV": {"HSE06": -0.58, "r²SCAN": -0.56, "PBEsol": -0.48}, "parts_of_PBEsol's_change_eV": {"initial_state": -0.45, "final_state": -0.03}, "size_check_eV": 0.0}, {"atom": "Si28", "which": "bonded to the added H", "place": "4.4 Å into the Si₀.₇₅Ge₀.₂₅ from interface 2", "bonds_angstrom": {"H209": 1.614, "Si19": 2.342, "Si20": 2.359, "Si36": 2.361, "Ge35": 2.606}, "iao_charge": 0.1, "Si 2p shift, eV": {"HSE06": -0.39, "r²SCAN": -0.39, "PBEsol": -0.35}, "parts_of_PBEsol's_shift_eV": {"initial_state": -0.4, "final_state": 0.05}, "change_eV": {"HSE06": -0.51, "r²SCAN": -0.51, "PBEsol": -0.46}, "parts_of_PBEsol's_change_eV": {"initial_state": -0.51, "final_state": 0.05}, "size_check_eV": -0.03}, {"atom": "O205", "which": "3.7 Å from the defect's centre", "place": "0.2 Å into the Si₀.₇₅Ge₀.₂₅ from interface 2", "bonds_angstrom": {"Si3": 1.652, "Si4": 1.66}, "bond_angles_degrees": [148], "iao_charge": -0.88, "O 1s shift, eV": {"HSE06": -1.57, "r²SCAN": -1.54, "PBEsol": -1.5}, "parts_of_PBEsol's_shift_eV": {"initial_state": -0.08, "final_state": -1.42}, "change_eV": {"HSE06": -0.36, "r²SCAN": -0.34, "PBEsol": -0.29}, "parts_of_PBEsol's_change_eV": {"initial_state": -0.3, "final_state": 0.01}, "size_check_eV": 0.01}], "near_atoms_angstrom": {"H209": [0.0, 0.0, 0.0], "Si28": [-0.92, -0.92, 0.96], "Si15": [1.56, -1.14, -1.48], "Si10": [-1.22, 1.61, -1.46], "Ge29": [1.51, 1.59, 1.37], "Si19": [-2.62, 0.26, -0.13], "Si20": [0.21, -2.63, -0.21], "Si36": [0.16, 0.2, 2.74], "Si4": [-0.09, -0.02, -2.77], "Si23": [2.83, 0.2, -0.02], "Si18": [0.18, 2.95, -0.1], "O205": [-1.21, -1.14, -3.25], "Ge35": [-2.35, -2.35, 2.59], "O161": [0.55, 0.68, -4.13], "Si3": [-2.36, -2.24, -2.81], "Si11": [-3.95, -1.13, -1.47], "Ge31": [1.5, -3.91, 1.32]}, "PBEsol's initial-state changes of the near atoms' lines, with no hole, eV": {"Si28 2p": -0.51, "Si15 2p": -0.34, "Si10 2p": -0.32, "Ge29 2p": -0.31, "Si19 2p": -0.46, "Si20 2p": -0.45, "Si36 2p": -0.4, "Si4 2p": -0.29, "Si23 2p": -0.27, "Si18 2p": -0.27, "O205 1s": -0.3, "Ge35 2p": -0.62, "O161 1s": -0.28, "Si3 2p": -0.24, "Si11 2p": -0.29, "Ge31 2p": -0.25}}], "agreement_of_the_functionals_on_the_changes": {"margin": 0.1, "all methods": {"on_each_atom's_sign": {"agree": 4, "disagree": 0}, "on_each_pair's_order": {"agree": 5, "disagree": 0, "too_close_to_tell": 1}}, "r²SCAN against HSE06": {"on_each_atom's_sign": {"agree": 4, "disagree": 0}, "on_each_pair's_order": {"agree": 5, "disagree": 0, "too_close_to_tell": 1}, "mean_difference": 0.0025, "mean_absolute_difference_as_percent_of_the_mean_size": 3.7, "mean_absolute_difference_in_changes_between_atoms_as_percent_of_their_mean_size": 5.3}, "PBEsol against HSE06": {"on_each_atom's_sign": {"agree": 4, "disagree": 0}, "on_each_pair's_order": {"agree": 5, "disagree": 0, "too_close_to_tell": 1}, "mean_difference": 0.035, "mean_absolute_difference_as_percent_of_the_mean_size": 16.0, "mean_absolute_difference_in_changes_between_atoms_as_percent_of_their_mean_size": 17.6}}, "median minutes for one hole on 32 CPUs, with each functional starting from the last one's orbitals": {"PBEsol": 3.5, "r²SCAN": 4.1, "HSE06": 18.7}, "run_times": ["single points of the ground state in VASP, in PBEsol, then r²SCAN, then HSE06, 3 runs (208 to 209 atoms): 1,884 to 2,989 s each on 32 vCPUs (AMD EPYC, Intel Xeon).", "single points with a core hole in VASP, in PBEsol, then r²SCAN, then HSE06, 14 runs (208 to 209 atoms): 1,120 to 2,847 s each on 32 vCPUs (AMD EPYC, Intel Xeon).", "single points with a core hole in VASP, in PBEsol, then r²SCAN, 2 runs (209 atoms): 588 to 697 s each on 32 vCPUs (AMD EPYC)."]}